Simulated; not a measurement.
{"formula": "KLaCdO3", "space_group": "P2_1/m", "property": "Bader charges", "method": {"name": "r²SCAN, with Bader's analysis of the density", "program": "our DFT code", "known_error": "In our tests on over 100 crystals, our DFT code's and VASP's mean charges of an element differed by 0.01 e in the median, and by about 0.3 e at most, in perchlorates, where our DFT code's match a calculation with all the electrons."}, "notes": ["Sites are numbered by element in the order of the structure's list, and are given only where an element's atoms differ by 0.05 e or more.", "A Bader charge is not an oxidation state: in a salt it's usually smaller, and in an alloy it also counts how the atoms share the space.", "Our own script averages the atoms' charges, and gives any maximum of the density on a bond between two like atoms of a non-metal or metalloid to those atoms.", "The remaining notes are on the crystal's structure and ground state.", "The gap in r²SCAN is typically 20 to 30% too narrow, by our tests."], "values": {"mean_charges_e": {"K": 0.79, "La": 2.04, "Cd": 1.19, "O": -1.34}, "charges_of_unlike_sites_e": {"O1": -1.3, "O2": -1.32, "O3": -1.4}, "mean_basin_volumes_Å3": {"K": 17.6, "La": 18.6, "Cd": 15.8, "O": 14.8}}, "structure": {"cell": {"a": 6.272, "b": 3.611, "c": 8.519, "beta": 91.3}, "sites": [["K", "2e", 0.0782, 0.25, 0.1668], ["La", "2e", 0.4213, 0.25, 0.8125], ["Cd", "2e", 0.7684, 0.25, 0.5058], ["O", "2e", 0.1018, 0.25, 0.6418], ["O", "2e", 0.4261, 0.25, 0.3473], ["O", "2e", 0.6946, 0.25, 0.0228]], "relaxed_in": "r²SCAN", "starting_structure": "a calculated one from the Alexandria database"}, "ground_state": {"method": "r²SCAN", "program": "our DFT code", "energy_above_hull_meV_per_atom": 54, "magnetic_order": "none"}, "run_times": {"this_property": ["Our DFT code, r²SCAN single point with Bader charges (12 atoms, 180 k-points): 45 s on 4 vCPUs (Intel Xeon)."]}}